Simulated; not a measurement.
{"material": "amorphous SiO₂/largely crystalline HfO₂ with an oxide layer of 50% Be and 50% P", "family": "dipole layers between amorphous silica and largely crystalline hafnia", "design": {"dopant": "Be", "codopant": "P", "share": 50}, "added_cations_1e14_per_cm2": {"Be": 3.63, "P": 3.63}, "method": "Learned potentials made this structure. NEP89 quenched the two films, and PET-MAD relaxed them, and then, with every mass set to 25 u, melted the middle of the stack at 5000 K, held it at 3200 K for 4.5 ps, cooled it to 1400 K in 9 ps and then to 100 K, and relaxed it. r²SCAN at 500 eV (PAW, Γ point, dipole correction) then relaxed it for up to 12 steps, towards 0.12 eV/Å. Atoms tagged 0 stayed where the potentials put them, and those tagged 2 moved as one body. The undoped stacks' and crystalline oxides' values were calculated beforehand in the DFT code, with the same PAW files. A threshold shift is the vacuum step of a blank, which is the same stack with a layer of HfO₂, less this stack's. In trials with P alone, no chain of bonds joined the silica to the hafnia in 3 of 16 cells. The shift of such a cell is that of two separate faces with the oxide between them, and not of a bonded gate stack.", "check_against_measurements": "This method missed its check: for six elements, differences between mean shifts were 0.32 V off, where 0.25 was allowed and predicting no change gives 0.44. That supports a large change's direction, and not its size. The other quantities are unchecked. No measured shift was compared for Be. No measured shift was compared for P.", "limits": "There is no silicon channel, gate metal or fixed charge, and the layer was put at the interface by hand. The potentials have no explicit long-range electrostatics. PET-MAD's energies favour large dipoles more than r²SCAN's do, so it probably exaggerates differences between layers. The slab's free faces can set its gap. The melt's height is fixed by an assumed volume for each oxide, which the added thickness mostly repeats.", "note": "This is one small glass. Its step scatters from glass to glass by 0.6 to 1.2 V, depending on the layer, so only the mean of many is a prediction. A state's shares are as the DFT code divides it among the atoms, and another division would give other shares.", "zero_of_the_shifts": "The blank only adds HfO₂ to HfO₂, which should shift nothing, yet its vacuum step lies 0.26 ± 0.05 V from that of the stack with no layer, for an unknown cause. So the zero of these shifts is unsure by about that much, and those from the blank were mostly more negative than the measured ones. This layer's mean shift is negative from the blank and positive from the stack with no layer, so the calculation doesn't show which way it moves a threshold.", "threshold_shift_of_all_cells_V": {"mean": -0.254, "standard_error": 0.106, "cells": 126, "mean_from_the_stack_with_no_layer": 0.026}, "r2SCAN": {"vacuum_step_hafnia_less_silica_eV": -3.12, "slab_gap_eV": 3.135, "highest_filled_state_shares": {"O": 0.94, "Si": 0.04, "Hf": 0.0, "P": 0.0, "Be": 0.02}, "lowest_empty_state_shares": {"O": 0.41, "Si": 0.0, "Hf": 0.59, "P": 0.0, "Be": 0.0}, "threshold_shift_V": 1.659, "largest_force_left_eV_per_angstrom": 0.086, "dopants": {"Be": {"effective_coordination_number": 3.39, "oxygen_bond_angstrom": 1.612, "share_of_its_oxygens_on_Si": 0.25, "share_of_its_oxygens_on_Hf": 0.25}, "P": {"effective_coordination_number": 3.88, "oxygen_bond_angstrom": 1.538, "share_of_its_oxygens_on_Si": 0.07, "share_of_its_oxygens_on_Hf": 0.47}}, "Si_O_Si_bridges": 46, "oxygens_on_one_Si": 4, "O_O_bonds": 0}, "structure_from_the_learned_potentials": {"cell_angstrom": [10.5, 10.5, 29.0], "elements": "O Si O O O O O O O O O O O Si Si Si O O Si Si O O O O Si Si O Si Si O Si O Si O O O O Si O Si Si O O O Si O O O O O Si O O O O O O O Si O Si O Si O O Si Si Si Si O O O Hf O O Hf Hf O O O O O O O O O O O O Hf O O O Hf O Hf O O O O O O Hf O Hf O O Hf Hf Hf O O Hf O O O Hf Hf O O O O Hf O Hf Hf O Hf O Hf O Hf O O Hf Hf O O O Hf O O O Hf O O P P O Be O O O P O O Be O O O Be O Be O O P", "tags": "0110011100010000110011011111000110010011100000101001011000011110001100111112112222211121222111121121222111221121222211221121212211222112221112121111111111111111111111", "positions_angstrom": [[9.02, 7.674, 6.037], [8.121, 7.938, 12.031], [3.292, 7.727, 10.682], [6.569, 7.898, 8.646], [5.704, 0.952, 7.688], [3.226, 9.127, 13.07], [7.192, 6.654, 12.378], [2.614, 1.436, 10.01], [7.184, 9.766, 6.099], [5.627, 4.313, 5.471], [6.888, 3.154, 7.355], [10.316, 2.39, 11.636], [9.786, 10.264, 5.996], [10.114, 6.482, 6.375], [3.222, 9.884, 6.317], [6.782, 3.162, 5.727], [9.524, 7.541, 12.657], [1.412, 7.523, 13.024], [4.653, 4.762, 6.736], [9.652, 3.538, 6.011], [5.598, 6.062, 10.293], [0.745, 7.122, 10.531], [3.261, 10.345, 7.869], [5.941, 2.752, 9.718], [5.877, 5.867, 11.87], [1.98, 7.848, 9.74], [1.728, 9.452, 9.647], [0.34, 6.781, 12.079], [9.175, 4.836, 8.633], [6.327, 1.685, 5.236], [5.993, 0.391, 6.164], [7.078, 10.212, 9.997], [4.075, 8.215, 12.007], [0.166, 2.249, 5.87], [3.303, 5.57, 6.312], [0.204, 5.166, 12.285], [5.41, 5.811, 7.702], [2.508, 6.942, 6.729], [5.187, 9.323, 11.549], [5.692, 2.811, 11.322], [7.688, 8.882, 9.289], [2.224, 7.022, 8.321], [3.272, 8.268, 6.236], [9.987, 6.098, 7.967], [8.67, 9.215, 6.527], [1.891, 0.118, 5.695], [8.383, 7.991, 10.434], [4.352, 3.371, 7.573], [6.259, 1.364, 11.903], [10.084, 5.055, 5.564], [0.534, 0.724, 6.399], [9.723, 4.392, 10.046], [1.067, 7.062, 6.017], [0.763, 10.34, 12.88], [6.158, 4.233, 12.034], [8.748, 9.251, 8.149], [8.274, 3.358, 5.155], [9.363, 3.619, 7.594], [5.638, 2.512, 8.161], [4.113, 2.909, 11.498], [6.498, 10.275, 11.525], [4.697, 6.781, 12.591], [0.189, 3.882, 11.219], [4.597, 10.316, 5.596], [0.81, 0.624, 8.028], [6.348, 6.304, 8.902], [2.598, 2.548, 11.195], [1.612, 9.107, 13.399], [2.168, 0.381, 8.918], [7.698, 5.417, 8.897], [7.55, 9.416, 12.468], [1.758, 3.824, 10.696], [0.368, 7.344, 18.242], [9.02, 8.362, 18.159], [7.272, 8.645, 20.098], [2.071, 0.618, 23.412], [2.118, 10.047, 19.637], [0.318, 3.478, 20.219], [3.82, 7.017, 23.844], [3.82, 9.824, 23.784], [7.319, 9.826, 23.792], [7.322, 1.767, 23.843], [3.82, 4.574, 23.79], [0.332, 0.672, 19.79], [7.396, 5.907, 19.611], [4.218, 5.933, 19.33], [9.06, 4.621, 21.836], [3.757, 0.762, 20.01], [9.069, 7.342, 22.028], [9.069, 0.62, 23.414], [5.569, 9.869, 21.831], [5.975, 3.964, 15.586], [2.19, 6.476, 18.121], [5.444, 9.919, 19.707], [1.674, 9.095, 17.588], [2.07, 5.869, 23.417], [0.022, 6.722, 16.039], [5.478, 8.381, 18.219], [9.059, 9.87, 21.83], [9.046, 3.164, 18.396], [7.318, 4.577, 23.798], [5.569, 4.621, 21.835], [5.571, 0.619, 23.416], [4.029, 2.528, 16.505], [5.716, 4.706, 19.81], [3.688, 8.776, 20.143], [3.82, 1.765, 23.842], [0.321, 3.205, 22.316], [0.424, 2.224, 18.548], [2.196, 5.033, 19.667], [2.068, 4.616, 21.834], [7.398, 3.421, 20.259], [3.822, 8.454, 22.313], [2.071, 2.09, 22.025], [5.57, 7.342, 22.031], [2.068, 9.865, 21.829], [4.186, 6.752, 17.442], [9.155, 4.659, 19.719], [0.318, 9.824, 23.782], [0.321, 7.017, 23.842], [8.696, 0.602, 18.115], [0.439, 8.661, 19.955], [0.321, 8.454, 22.312], [5.559, 0.869, 18.264], [7.32, 3.21, 22.319], [9.031, 9.945, 19.646], [7.322, 7.018, 23.845], [3.821, 3.206, 22.316], [2.056, 3.577, 18.364], [7.319, 1.927, 18.71], [0.322, 1.765, 23.841], [9.069, 5.871, 23.42], [5.573, 2.092, 22.03], [0.326, 5.989, 19.79], [7.251, 7.461, 18.379], [5.571, 5.87, 23.42], [9.07, 2.094, 22.028], [0.319, 4.575, 23.787], [1.386, 9.054, 15.082], [3.952, 2.24, 18.635], [3.869, 3.559, 20.216], [2.07, 7.339, 22.027], [10.396, 1.856, 16.602], [7.32, 8.459, 22.316], [8.327, 5.309, 15.579], [9.447, 5.618, 17.781], [4.458, 3.803, 15.665], [9.687, 5.478, 16.217], [7.275, 0.634, 20.188], [2.678, 2.707, 13.95], [3.894, 3.567, 14.27], [10.17, 2.268, 14.099], [0.084, 4.218, 15.796], [0.278, 2.643, 15.386], [2.241, 1.171, 17.982], [3.452, 8.095, 16.157], [2.713, 1.479, 16.38], [3.131, 0.047, 15.963], [1.841, 2.439, 15.299], [5.723, 3.393, 18.355], [0.457, 1.444, 12.737], [3.869, 5.058, 16.336], [6.83, 5.159, 16.047], [2.096, 2.091, 12.697], [6.242, 6.226, 17.031], [2.428, 9.229, 16.187]]}, "structure_after_r2SCAN": {"cell_angstrom": [10.5, 10.5, 29.0], "elements": "O Si O O O O O O O O O O O Si Si Si O O Si Si O O O O Si Si O Si Si O Si O Si O O O O Si O Si Si O O O Si O O O O O Si O O O O O O O Si O Si O Si O O Si Si Si Si O O O Hf O O Hf Hf O O O O O O O O O O O O Hf O O O Hf O Hf O O O O O O Hf O Hf O O Hf Hf Hf O O Hf O O O Hf Hf O O O O Hf O Hf Hf O Hf O Hf O Hf O O Hf Hf O O O Hf O O O Hf O O P P O Be O O O P O O Be O O O Be O Be O O P", "tags": "0110011100010000110011011111000110010011100000101001011000011110001100111112112222211121222111121121222111221121222211221121212211222112221112121111111111111111111111", "positions_angstrom": [[9.02, 7.674, 6.037], [8.16, 7.931, 12.024], [3.306, 7.692, 10.701], [6.569, 7.898, 8.646], [5.704, 0.952, 7.688], [3.349, 8.971, 13.158], [7.256, 6.626, 12.37], [2.627, 1.441, 10.008], [7.184, 9.766, 6.099], [5.627, 4.313, 5.471], [6.888, 3.154, 7.355], [10.399, 2.357, 11.796], [9.786, 10.264, 5.996], [10.114, 6.482, 6.375], [3.222, 9.884, 6.317], [6.782, 3.162, 5.727], [9.574, 7.577, 12.66], [1.459, 7.394, 13.073], [4.653, 4.762, 6.736], [9.652, 3.538, 6.011], [5.624, 6.045, 10.303], [0.77, 7.121, 10.552], [3.261, 10.345, 7.869], [5.956, 2.73, 9.719], [5.946, 5.824, 11.861], [2.001, 7.84, 9.744], [1.754, 9.45, 9.666], [0.357, 6.754, 12.083], [9.175, 4.836, 8.633], [6.327, 1.685, 5.236], [5.993, 0.391, 6.164], [7.091, 10.202, 10.002], [4.143, 8.13, 12.004], [0.166, 2.249, 5.87], [3.303, 5.57, 6.312], [0.153, 5.152, 12.28], [5.41, 5.811, 7.702], [2.508, 6.942, 6.729], [5.22, 9.262, 11.535], [5.719, 2.791, 11.318], [7.693, 8.875, 9.285], [2.224, 7.022, 8.321], [3.272, 8.268, 6.236], [9.987, 6.098, 7.967], [8.67, 9.215, 6.527], [1.891, 0.118, 5.695], [8.397, 7.985, 10.43], [4.352, 3.371, 7.573], [6.235, 1.326, 11.911], [10.084, 5.055, 5.564], [0.534, 0.724, 6.399], [9.735, 4.305, 10.036], [1.067, 7.062, 6.017], [0.931, 10.218, 13.187], [6.228, 4.198, 12.036], [8.748, 9.251, 8.149], [8.274, 3.358, 5.155], [9.363, 3.619, 7.594], [5.638, 2.512, 8.161], [4.143, 2.958, 11.488], [6.509, 10.243, 11.521], [4.757, 6.704, 12.595], [0.182, 3.838, 11.258], [4.597, 10.316, 5.596], [0.81, 0.624, 8.028], [6.348, 6.304, 8.902], [2.638, 2.533, 11.209], [1.763, 8.922, 13.551], [2.168, 0.381, 8.918], [7.698, 5.417, 8.897], [7.567, 9.399, 12.478], [1.763, 3.802, 10.771], [0.9, 6.69, 18.355], [9.552, 7.785, 18.297], [7.824, 7.889, 20.229], [2.617, -0.141, 23.514], [2.674, 9.339, 19.754], [0.742, 2.678, 20.326], [4.366, 6.258, 23.945], [4.366, 9.065, 23.886], [7.865, 9.067, 23.894], [7.868, 1.008, 23.944], [4.366, 3.816, 23.891], [0.952, -0.07, 20.016], [7.897, 5.196, 19.785], [4.771, 5.204, 19.359], [9.606, 3.862, 21.938], [4.321, 0.028, 20.062], [9.615, 6.584, 22.13], [9.615, -0.138, 23.516], [6.115, 9.11, 21.932], [6.447, 3.336, 15.644], [2.74, 5.884, 18.256], [6.009, 9.192, 19.787], [2.157, 8.487, 17.724], [2.616, 5.11, 23.518], [0.512, 6.121, 16.218], [6.069, 7.688, 18.31], [9.605, 9.111, 21.932], [9.517, 2.616, 18.402], [7.864, 3.818, 23.899], [6.115, 3.862, 21.937], [6.117, -0.14, 23.518], [4.492, 1.931, 16.581], [6.242, 3.986, 19.899], [4.25, 8.037, 20.25], [4.366, 1.006, 23.944], [0.867, 2.446, 22.418], [0.838, 1.436, 18.667], [2.767, 4.348, 19.724], [2.614, 3.858, 21.936], [7.922, 2.655, 20.36], [4.368, 7.696, 22.415], [2.617, 1.331, 22.126], [6.116, 6.583, 22.132], [2.614, 9.106, 21.931], [4.71, 6.145, 17.509], [9.683, 3.976, 19.814], [0.864, 9.066, 23.884], [0.867, 6.258, 23.944], [9.538, 0.13, 18.416], [0.975, 7.912, 20.102], [0.867, 7.695, 22.414], [6.13, 0.178, 18.347], [7.866, 2.451, 22.421], [9.621, 9.239, 19.807], [7.868, 6.26, 23.946], [4.367, 2.447, 22.418], [2.514, 2.949, 18.466], [7.879, 1.264, 18.806], [0.868, 1.007, 23.943], [9.615, 5.112, 23.521], [6.119, 1.334, 22.132], [0.857, 5.231, 19.817], [7.847, 6.723, 18.493], [6.117, 5.111, 23.522], [9.616, 1.335, 22.13], [0.865, 3.816, 23.889], [1.742, 8.624, 15.255], [4.502, 1.522, 18.693], [4.422, 2.817, 20.297], [2.616, 6.58, 22.128], [10.894, 1.2, 16.657], [7.866, 7.7, 22.418], [8.83, 4.698, 15.642], [9.727, 5.145, 17.913], [4.93, 3.195, 15.722], [10.126, 4.907, 16.379], [7.822, -0.134, 20.21], [3.021, 2.283, 13.969], [4.338, 2.972, 14.339], [10.49, 2.043, 14.276], [0.566, 3.645, 16.17], [0.724, 2.138, 15.545], [2.72, 0.558, 18.096], [3.86, 7.495, 16.245], [3.158, 0.913, 16.442], [3.616, -0.537, 16.101], [2.272, 1.902, 15.356], [6.276, 2.694, 18.427], [0.616, 1.36, 12.851], [4.365, 4.461, 16.404], [7.326, 4.515, 16.109], [2.243, 1.958, 12.712], [6.77, 5.541, 17.146], [2.866, 8.662, 16.289]]}, "run_times": ["melt and quench of 2 cells with the learned potential PET-MAD, 64 runs (166 atoms): 2,256 to 5,092 s each on 4 vCPUs (AMD EPYC, Intel Xeon).", "r²SCAN relaxation, 126 runs (166 atoms): 120 to 810 s each on 16 vCPUs (AMD EPYC, Intel Xeon).", "HSE06 single point, 4 runs (166 atoms): 592 to 668 s each on 16 vCPUs (AMD EPYC, Intel Xeon)."]}